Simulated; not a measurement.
{"formula": "TlBiVCl6", "space_group": "P-31c", "property": "refractive index and optical absorption", "method": {"name": "r²SCAN+U+rVV10 by independent particles, moved to HSE06's gap, without excitons, local fields, phonons or spin–orbit coupling", "program": "dft", "known_error": "In our test on PbTe, whose gap spin–orbit coupling nearly closes, this method falsely made it a solar cell of 28% efficiency."}, "notes": ["In a magnet one shift for all transitions is crude, and those within an ion's own shell, which colour many such crystals, are missing. If p, d or f levels of Tl and Bi form a band edge, spin–orbit coupling mixes them, which can brighten a weak or forbidden transition, though not one that parity forbids.", "The onsets share the error of HSE06's gap. In our tests on 44 magnetic insulators of 3d metals, HSE06 missed the measured gap, mostly an edge of absorption, by 0.7 eV on average, and was usually too wide.", "The remaining notes are on the crystal's structure and ground state.", "In our tests on five chlorides and bromides, the gap in r²SCAN with a U was up to 1.5 eV too narrow.", "With spin–orbit coupling a gap in r²SCAN+U+rVV10 is usually too narrow, so it needn't be nearer the real one than the gap without.", "r²SCAN+U+rVV10 can choose the wrong magnetic order, or give one to a crystal that really has none."], "caution": "Some of these results are doubtful; see the notes after them.", "structure": {"cell": {"a": 6.795, "c": 13.451}, "sites": [["Tl", "2b", 0, 0, 0], ["Bi", "2c", "1/3", "2/3", 0.25], ["V", "2d", "2/3", "1/3", 0.25], ["Cl", "12i", 0.0241, 0.3826, 0.6398]], "relaxed_in": "r²SCAN+U+rVV10 (U = 1 eV on V)", "starting_structure": "a calculated one from the Alexandria database"}, "values": {"refractive_index_at_long_wavelengths": 1.95, "electronic_permittivity": 3.8, "refractive_index_at_589_nm": 2.01, "refractive_index_at_589_nm_by_polarisation": {"across c": 2.03, "along c": 1.99}, "birefringence_at_long_wavelengths": 0.035, "birefringence_at_589_nm": 0.04, "abbe_number": 19, "onset_of_direct_absorption_at_1_per_μm_eV": 3.23, "onset_above_band_gap_eV": 0.14, "onset_of_direct_absorption_at_10_per_μm_eV": 4.98, "direct_absorption_at_589_nm_per_μm": 0, "efficiency_of_an_ideal_solar_cell_0.5_μm_thick_by_direct_absorption_percent": 2.5}, "ground_state": {"method": "r²SCAN+U+rVV10", "program": "dft", "energy_above_hull_meV_per_atom": 40, "magnetic_order": "antiferromagnetic", "kind_of_order_is_decided_in_this_method": false}, "notes_on_the_results": {"notes": ["Spin–orbit coupling takes much of r²SCAN+U+rVV10's gap, so this spectrum, which lacks it, may be far from the real one.", "Every transition is moved up by 0.68 eV, which makes the least direct gap 3.17 eV, as in HSE06. The band gap in HSE06 is 3.10 eV, and without phonons nothing is absorbed between the two.", "The transition across r²SCAN+U+rVV10's least direct gap is weak: its Kane energy 2|p|²/m is 0.04 eV, as a mean over polarisations (0.01 across c and 0.10 along c). That is summed over the 3 transitions within about 0.03 eV of the lowest. The first transition at that point whose mean Kane energy is 1 eV or more lies 1.45 eV higher.", "The polarisations' onsets lie close together: their spread, from where one reaches 1 per μm to where all do, is 0.08 eV.", "Up to 10 eV, the mean ε₂, smoothed by 0.1 eV, has peaks of 0.60 at 3.8 eV, 4.9 at 5.3 eV and 6.8 at 6.8 eV.", "Sunlight (AM1.5G) offers 1.4 mA/cm² above the band gap of 3.10 eV, of which a film 500 nm thick on a mirror, with no reflection at its front, absorbs 1.0 by direct transitions. With only the radiative loss of a perfect absorber with that gap, a film's efficiency would be 2.5%.", "The order of its spins splits polarisations that the given structure makes alike, so the spread of the onsets is unsure, and the birefringence may owe something to that order.", "Spin–orbit coupling, which is left out, narrows the band gap by an estimated 0.98 eV, and may move the onsets by as much. The Abbe number would be lower, with the edge so near to blue light. A solar cell's efficiency could be far from this one.", "The remaining notes are on the crystal's structure and ground state.", "The magnetic order is undecided, since the lowest states are too close to rank with confidence.", "The gap depends on the order: in r²SCAN+U+rVV10 and on the same k-points, another state, with a net moment of 3.0 μB per formula unit, has a gap that is 0.06 eV narrower.", "The ground state's band edges weren't searched for again with spin–orbit coupling, so its gap with that may be too wide."]}, "run_times": {"this_property": ["HSE06 single point with band energies (36 atoms, 6 k-points, bands at 7 k-points, spin-polarised): 3.9 min on 32 vCPUs (Intel Xeon).", "r²SCAN+U+rVV10 single point with independent-particle optics (36 atoms, 54 k-points, 374 bands, k·p interpolation between the k-points, spin-polarised): 7.5 min on 16 vCPUs (Intel Xeon).", "r²SCAN+U+rVV10 single point with independent-particle optics (36 atoms, 54 k-points, 1 k-point for the optics, 87 empty bands, spin-polarised): 4.4 min on 16 vCPUs (Intel Xeon).", "Together these used 5.3 vCPU-hours."]}}